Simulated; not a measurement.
{"formula": "SrCuTe0.5S0.5F", "space_group": "P4/nmm", "property": "random alloy", "of": {"alloy": "SrCuTe1-xSxF", "x": 0.5}, "method": {"name": "r²SCAN on a special quasirandom cell of 120 atoms, at 0 K and without the entropy of mixing; the gap is HSE06's without spin–orbit coupling, self-consistent on one k-point, plus what a dense mesh adds in the end members, and with degenerate band edges averaged", "program": "The DFT code, and icet 4.0 for the arrangement", "known_error": "In our tests on 80 compounds of Cu or Ag, HSE06 missed the measured gap by 0.35 eV on average, and was usually too narrow."}, "notes": ["The distances are means over each shared site's 4 nearest atoms in the structure that is given, and leave out any bond that the cell has formed since."], "caution": "Some of these results are doubtful; see the notes after them.", "values": {"band_gap_eV": 2.51, "band_gap_with_spin_orbit_eV": null, "gap_type": null, "bowing_at_this_x_eV": null, "end_members_gaps_in_this_structure_eV": {"SrCuTeF": 2.54, "SrCuSF": 2.88}, "mixing_energy_meV_per_atom": 12.1, "interaction_parameter_eV_per_shared_site": 0.194, "formation_energy_eV_per_atom": -2.199, "density_g_per_cm3": 5.45, "volume_Å3_per_atom": 19.05, "volume_above_vegards_law_percent": 2.1, "mean_lengths_of_the_given_structures_bonds_Å": {"Cu–Te": 2.71, "Cu–S": 2.53}}, "structure": {"origin_choice": 2, "cell": {"a": 4.13, "c": 8.938}, "sites": [["Sr", "2c", 0.25, 0.25, 0.3447], ["Cu", "2a", 0.75, 0.25, 0], [{"Te": 0.5, "S": 0.5}, "2c", 0.25, 0.25, 0.8301], ["F", "2b", 0.75, 0.25, 0.5]], "relaxed_in": "r²SCAN", "starting_structure": "one between the relaxed SrCuTeF and SrCuSF, both begun in the structure of SrCuTeF, which is a calculated one from the Materials Project"}, "ground_state": {"method": "r²SCAN", "program": "dft", "energy_above_hull_meV_per_atom": 35}, "notes_on_the_results": {"notes": ["The cell didn't keep the structure that is given, since its atoms moved up to 1.4 Å from their sites, so its values are those of a distorted form.", "The valence top has only 39% of its weight at Γ, unlike an end member's, so the gap counts as neither direct nor indirect. It may be narrower in a larger cell.", "The gap with spin–orbit coupling has no value, since the valence top's levels lie 0.06 eV apart in this cell, and the coupling moves them differently. Taken as it stands, the coupling's change of −0.09 eV would give 2.42 eV.", "The bowing has no value, since a band edge is unlike the end members'. Taken as they stand, the gaps would give 0.80 eV.", "Among measured and predicted phases the hull is of SrF2 (Fm-3m), Cu7Te4 (P-3m1), SrS (Fm-3m) and Cu, and lies 23 meV per atom below the end members in this structure, from which the mixing energy is taken.", "The structure is the supercell's average, in SrCuTeF's symmetry, and the atoms lie up to 1.41 Å from its sites. A learned potential took the relaxation's first steps, and DFT finished it.", "The formation energy is relative to fcc Sr (ferromagnetic in r²SCAN, unlike the real metal; the moments lower that metal by about 8 meV per Sr atom), fcc Cu, orthorhombic S₈, trigonal Te and F₂ molecules."]}, "run_times": {"this_property": ["r²SCAN single point, 3 runs (8 atoms): from 4 s (75 k-points) to 10 s (64 k-points, spin-polarised) on 4 vCPUs (AMD EPYC), summing to 23 s.", "r²SCAN relaxation (8 atoms, 64 k-points, 6 steps): 14 s on 4 vCPUs (AMD EPYC).", "r²SCAN single point with band energies, 2 runs (8 atoms, 64 k-points): 6 s (bands at 3 k-points) and 12 s (bands at 58 k-points) on 4 vCPUs (AMD EPYC).", "r²SCAN+SOC single point with band energies (8 atoms, 75 k-points, bands at 9 k-points): 13 s on 4 vCPUs (AMD EPYC).", "r²SCAN+SOC single point with band energies (8 atoms, 75 k-points, with a search for the band edges over many further k-points): 7 s on 16 vCPUs (AMD EPYC).", "The learned potential PET-MAD, first guess at the structure, which DFT may not use (8 atoms): 9 s on 4 vCPUs (AMD EPYC).", "r²SCAN single point, 5 runs (8 atoms): from 8 s (294 k-points) to 15 s (120 k-points) on 4 vCPUs (AMD EPYC), summing to 53 s.", "r²SCAN relaxation, 2 runs (8 atoms): 10 s (64 k-points, 6 steps) and 10 s (75 k-points, 5 steps) on 4 vCPUs (AMD EPYC).", "r²SCAN relaxation (120 atoms, 2×2×2 k-mesh, 14 steps): 9.3 min on 16 vCPUs (AMD EPYC).", "r²SCAN single point with band energies, 4 runs (8 atoms): from 6 s (64 k-points, bands at 3 k-points) to 10 s (64 k-points, bands at 63 k-points) on 4 vCPUs (AMD EPYC), summing to 29 s.", "r²SCAN single point with band energies (120 atoms, 1 k-point, bands at 1 k-point): 29 s on 16 vCPUs (AMD EPYC).", "The learned potential PET-MAD, relaxations of the shaken end members, with the choice of their supercell (120 atoms): 65 s on 4 vCPUs (AMD EPYC).", "HSE06 single point with band energies, 4 runs (8 atoms, bands at 1 k-point): from 12 s (64 k-points) to 13 s (15 k-points) on 16 vCPUs (AMD EPYC), summing to 49 s.", "icet and the learned potential PET-MAD, search for a special quasirandom structure, and its relaxation to start DFT from (120 atoms): 93 s on 4 vCPUs (AMD EPYC).", "r²SCAN+SOC single point with band energies, 2 runs (8 atoms, 15 k-points, bands at 1 k-point): 9 to 15 s each on 4 vCPUs (AMD EPYC).", "r²SCAN+SOC single point with band energies (120 atoms, 1 k-point, bands at 1 k-point): 2.5 min on 16 vCPUs (AMD EPYC).", "HSE06 single point with unfolded bands (120 atoms, 1 k-point, bands at 1 k-point): 36 min on 32 vCPUs (AMD EPYC).", "Together these used 23 vCPU-hours.", "Of these, the runs added for a random alloy's supercell (methods run: r²SCAN, a learned potential, HSE06, r²SCAN+SOC) used 23 vCPU-hours.", "A calculation may also rest on runs that weren't added for it.", "Its runs, timed or not, include those on its pure end members."]}}